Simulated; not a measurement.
{"formula": "Ni6RhPd", "space_group": "P4/mmm", "property": "magnetic moments under pressure", "method": {"name": "r²SCAN, from cells of slightly less and more volume with the shape and atoms relaxed, at 0 K", "program": "dft", "known_error": "In our tests of r²SCAN on three strongly magnetic metals, the net moment's fall with pressure was within 12% of the measured one in two of them, but three times too small in YFe₂, and in 29 crystals whose d ln m/d ln V was 1 or more, another meta-GGA found no magnetic order in half, and typically differed by a factor of two in the rest."}, "notes": ["The remaining notes are on the crystal's structure and ground state.", "r²SCAN can give a metal moments that are too large, or that the real one lacks, and can choose the wrong order."], "caution": "The crystal's structure or ground state is in some doubt; see the notes after the results.", "values": {"log_moment_slope_with_log_volume": 0.5, "hydrostatic_bulk_modulus_GPa": 214}, "structure": {"cell": {"a": 3.599, "c": 7.198}, "sites": [["Ni", "1a", 0, 0, 0], ["Ni", "1b", 0, 0, 0.5], ["Ni", "4i", 0, 0.5, 0.2465], ["Rh", "1c", 0.5, 0.5, 0], ["Pd", "1d", 0.5, 0.5, 0.5]], "relaxed_in": "r²SCAN", "starting_structure": "a calculated one from the Alexandria database"}, "ground_state": {"method": "r²SCAN", "program": "dft", "energy_above_hull_meV_per_atom": 22, "magnetic_order": "ferromagnetic"}, "notes_on_the_results": {"notes": ["With 2% less and more volume (steps of 0.02 in ln V), and the shape and atoms relaxed, in the same magnetic order, the pressure changes by +4.50 and −4.06 GPa, which is a bulk modulus of 214 GPa. Each 1% of volume changes a by 0.34% and c by 0.33%.", "The integral of the spin density's size, which is 0.92 μB per atom, changes by −0.98% when squeezed and by +1.03% when stretched, so d ln m/d ln V is 0.50. The net moment changes by −0.038 and +0.043 μB per formula unit.", "The remaining notes are on the crystal's structure and ground state.", "The ground state leaves out spin–orbit coupling, which is strong on Rh, and can change or remove the moments, and with them the order and any gap."]}, "run_times": {"this_property": ["r²SCAN relaxation in a fixed cell, 7 runs (8 atoms, 968 k-points, spin-polarised): from 14 s (1 step) to 26 s (2 steps) on 16 vCPUs (AMD EPYC), summing to 2.1 min."]}}